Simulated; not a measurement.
{"formula": "RhPd2In6", "space_group": "P-3m1", "property": "plasma frequency and Fermi velocity", "method": {"name": "r²SCAN", "program": "The DFT code and BoltzTraP2 26.3.1", "known_error": "In our tests on 28 metals, its plasma frequencies missed the measured ones by 13% in the median and were mostly too high, most of all in the magnets Fe and FeSn, at 1.7 and 2.6 times the measured."}, "notes": ["BoltzTraP2 interpolated the bands from 2234 irreducible k-points. The sums over the Fermi surface are at 300 K, without spin–orbit coupling. The plasma frequency is Drude's, unscreened. All electrons are taken to have one mean free path λ, which isn't calculated. Correlations that make electrons heavier are left out."], "structure": {"cell": {"a": 4.507, "c": 11.018}, "sites": [["Rh", "1a", 0, 0, 0], ["Pd", "2d", "1/3", "2/3", 0.3329], ["In", "2c", 0, 0, 0.246], ["In", "2d", "1/3", "2/3", 0.0793], ["In", "2d", "1/3", "2/3", 0.5844]], "relaxed_in": "r²SCAN", "starting_structure": "a calculated one from the Alexandria database"}, "values": {"plasma_frequency_eV": 7.21, "rms_fermi_velocity_1e5_m_per_s": 10.1, "resistivity_times_mean_free_path_1e-16_ohm_m2": 9.82, "lowest_plasma_frequency_eV": 6.94, "highest_plasma_frequency_eV": 7.35, "resistivity_times_mean_free_path_along_best_axis_1e-16_ohm_m2": 9.48, "resistivity_times_mean_free_path_along_worst_axis_1e-16_ohm_m2": 10.6}, "ground_state": {"method": "r²SCAN", "program": "dft", "energy_above_hull_meV_per_atom": 27, "magnetic_order": "none"}, "notes_on_the_results": {"notes": ["The plasma frequency is 7.35 eV in the ab plane and 6.94 along c, with a root mean square of 7.21. On their own k-mesh, these sums have 0.42 states per eV and atom at the Fermi level.", "The resistivity times λ is 9.48 × 10⁻¹⁶ Ω m² in the ab plane and 10.6 along c, with a harmonic mean of 9.82."]}, "run_times": {"this_property": ["r²SCAN single point with band energies (9 atoms, 243 k-points, bands at 58 k-points): 20 s on 4 vCPUs (AMD EPYC).", "r²SCAN single point with band energies, 9 runs (9 atoms, 243 k-points): from 11 s (bands at 119 k-points) to 23 s (bands at 1,117 k-points) on 16 vCPUs (AMD EPYC), summing to 2.5 min.", "BoltzTraP2, band interpolation and Boltzmann transport, 5 runs (9 atoms, 8 bands): from 14 s (303 irreducible k-points) to 42 s (2,234 irreducible k-points) on 4 vCPUs (AMD EPYC), summing to 1.7 min.", "Together these used 47 vCPU-minutes."]}}